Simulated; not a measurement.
{"formula": "Tl2O3", "space_group": "Ia-3", "property": "relaxed structure and ground state", "method": {"name": "r²SCAN", "program": "ABINIT 10.8.3", "in_general": "The crystal is relaxed with density functional theory in ABINIT, a plane-wave PAW code, using r²SCAN, a meta-GGA functional, with spin. DFT starts from a learned potential's guess (PET-MAD or PET-OMat) where that lies near the starting structure, and from the starting structure too where the guess goes far. A few collinear magnetic orders are tried wherever a moment survives, and the relaxation keeps the starting symmetry unless such an order lowers it. All this is at 0 K, for perfectly ordered crystals, without zero-point energy, spin–orbit coupling, a Hubbard U or long-range dispersion forces. ABINIT's PAW files are the JTH set, which was made with PBE.", "caveats": ["With this program's PAW files, the formation energies of some oxides, nitrides and fluorides lay 0.04 to 0.07 eV per atom from another program's in tests."]}, "values": {"volume_Å3_per_atom": 14.98, "density_g_per_cm3": 10.12, "formation_energy_eV_per_atom": -0.761, "band_gap_eV": 0.0, "magnetic_order": "none"}, "structure": {"cell": {"a": 10.622}, "sites": [["Tl", "8a", 0, 0, 0], ["Tl", "24d", 0.2829, 0, 0.25], ["O", "48e", 0.0958, 0.1386, 0.633]], "relaxed_in": "r²SCAN", "starting_structure": "a measured one from the Crystallography Open Database", "before_relaxation": {"space_group": "Ia-3", "cell": {"a": 10.536}, "sites": [["Tl", "8a", 0, 0, 0], ["Tl", "24d", 0.2843, 0, 0.25], ["O", "48e", 0.1069, 0.1482, 0.6397]]}}, "measured": ["Measured at an unlisted temperature: a = 10.536 Å (Berastegui et al., Solid State Sciences 6, 433, 2004; COD 1535188). The relaxed volume is 2.5% larger. In the measured cell, the relaxed fractional coordinates put every atom within 0.17 Å of its measured place. One Tl atom's 6 nearest O in the measured crystal lie at a mean of 2.42 Å, and in the relaxed one the same atoms lie at a mean of 2.28 Å. Either the calculation or the measurement may be at fault, since published coordinates are often much less sure than the cell."], "notes_on_the_results": {"notes": ["Relaxed Tl₂O₃: space group Ia-3, 40 atoms in the primitive cell, 14.98 Å³ per atom, 10.12 g/cm³", "Neighbours: Tl1 has 6 O at 2.28 Å [TlO₆ octahedron, angles 81 to 99°]. Tl2 has 6 O (2 at 2.23 and 4 at 2.32 Å). O has 4 Tl (1 at 2.23, 1 at 2.28 and 2 at 2.32 Å). The shortest Tl–Tl distance is 3.52 Å.", "DFT ends in this structure both from the starting structure and from a learned potential's guess.", "Formation energy: −0.761 eV per atom, from hcp Tl (space group P6_3/mmc) and O₂ molecules.", "Magnetism: no moments survive from a start with parallel spins.", "Band gap (r²SCAN): none, or under 0.05 eV, as the valence and conduction bands touch or nearly do. They are at most 0.01 eV apart, and the search goes no further. The density of states at the Fermi level, averaged over about 0.1 eV, is 0.05 per eV per atom."]}, "run_times": {"this_calculation": ["The learned potential PET-MAD, first guess at the structure, which DFT may not use (40 atoms): 13 s on 4 vCPUs (Intel Xeon).", "ABINIT, r²SCAN single point, 3 runs (40 atoms): from 15 min (2×2×2 k-mesh, spin-polarised, light settings) to 17 min (5×5×5 k-mesh) on 16 vCPUs (AMD EPYC), summing to 48 min.", "The learned potential PET-OMat, finite-difference Hessian to precondition DFT's relaxation, 2 runs (40 atoms): 9 to 10 s each on 4 vCPUs (AMD EPYC).", "ABINIT, r²SCAN relaxation, 2 runs (40 atoms): 27 min (32 k-points, 2 steps) and 30 min (3×3×3 k-mesh, 4 steps) on 16 vCPUs (AMD EPYC).", "ABINIT, r²SCAN single point with band energies (40 atoms, 5×5×5 k-mesh, bands at 21 k-points): 27 min on 16 vCPUs (AMD EPYC).", "Together these used 35 vCPU-hours."]}}